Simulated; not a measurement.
{"step": "AlH3(N(CH3)3)* → AlH2(N(CH3)3)* + H*", "covered_by": "O*, 18 in the cell, or 16.7 a nm²", "face": "RuAl(100)", "about": "Part of a network of reactions for the thermal atomic layer deposition of RuAl on itself. The slab was cut from the crystal at rev-vdW-DF2's lattice (a = 2.993 Å), and is 8.8 Å thick, with its lowest 57% of atoms held and Al outermost. In rev-vdW-DF2 it had the lowest surface energy of 8 endings of 5 low-index faces that aren't polar, each in its smallest cell, at chemical potentials midway between those of the film's equilibria with its two neighbouring solids. In rev-vdW-DF2's tests of this slab with Cl, CO and an adatom, a finer k-mesh than the energies' moved an energy of adsorption by up to 0.02 eV (0.9%), a wider cell (where the site was the same) by 0.02 eV (0.9%), and more held layers by 0.02 eV (1.2%), where the percentages are of those energies' mean size.", "method": "Plane-wave PAW DFT in our DFT code. rev-vdW-DF2 made the structures and vibrations, from starts that learned potentials proposed, and r²SCAN+rVV10, optB88-vdW and RPBE are single points on those structures. optB88-vdW is close kin to rev-vdW-DF2, so their agreement shows little. RPBE has no dispersion, so it binds large fragments too weakly, to the slab and to each other. A star marks what is adsorbed. Energies are electronic, with no zero-point energy unless they say so. PET-MAD ran with D3 dispersion. The slab is Al48Ru36, with its lowest 48 atoms held, in a cell of 1.07 nm² by 30 Å, with a dipole correction. Its k-mesh is 2×2 shifted for structures and 3×3 for energies, which are extrapolated from a Gaussian smearing of 0.2 eV. Each energy had a search for lower electronic states. rev-vdW-DF2's also tested for a magnet, and the other methods have spin only where it found one. In a bond or a structure the slab's atoms are marked (s) and the layer's (l), and z is from the slab's highest atom under the layer alone. Atoms count as bonded within 1.22 times the sum of their covalent radii plus 0.1 Å, and hollows of different stacking aren't told apart. Wavenumbers are with the slab held still, so by the reduced mass the stretch of a bond to one of its atoms is too low, by up to about half where that atom is much the lighter. The layer is held still too, so the stretch of a heavy atom's bond to one of its light atoms can be several times too low. The layer's copies are spectators, and whatever the equation names is added to them. Every structure has that same count, which stay whole on the slab but are arranged anew, and its energy is taken against the layer alone, as its own search arranged it, which needn't be the lowest way. What is added can squeeze the spectators into the rest of a small cell, which can cost more than on a wide face at this coverage. Only a metal atom that is added, bare or in a complex, may bond to spectators, and not if one of its ligands is their like. Any other bond to one counts as another species, and so as another step. Whether such a layer would form, or last at a process's temperature, isn't tested here. Each reactant and product is at its lowest found, in a cell of its own with the whole layer. But AlH3(N(CH3)3)* was sought by landing the free molecule, so a lower form may lie behind a barrier. A path may pass through such a form, and the values still count from the given one.", "the_layer_alone_in_rev-vdW-DF2": {"copies_by_their_bonds": {"O to 2 Al and 2 Ru": 6, "O to 2 Al": 6, "O to 3 Al and 1 Ru": 6}, "copies_under_a_slab_atom": 6, "it_rebuilds_the_face": "It moves atoms of the slab by up to about 1.1 Å."}, "search": "The learned potential PET-MAD began 36 scans and 80 guesses with the bonds half made, tried tops in 64 further arrangements of the spectators, and refined the lowest.", "known_errors": ["Against 15 barriers of small molecules on Ru, Rh, Ir and NiAl, derived from measurements (three are those of functionals that match molecular beams, one of them RPBE), the mean absolute error was 0.41 eV (46% of the mean size) in rev-vdW-DF2, 0.50 (55%) in r²SCAN+rVV10, 0.35 (39%) in optB88-vdW and 0.16 (18%) in RPBE. On average rev-vdW-DF2 put the 7 from the gas 0.56 eV (77%) too low, the 5 splittings on the surface 0.29 eV (31%) too low and the 3 recombinations 0.28 eV (22%) too high. In rev-vdW-DF2, 29 differences between them of over 0.2 eV (0.87 on average) were 58% off, and 86% had the right sign. So rev-vdW-DF2 missed our pass mark (0.2 eV and 25%, with differences under 50% off and 85% right in sign). RPBE met it. Trends between faces are barely tested. No measured case had a halogen, a precursor or a large ligand, or was on Mo or a silicide.", "In all 26 whole reactions that were checked against tabulated enthalpies (of metal halides, carbonyls and RuO₄), all four methods put the way from the gaseous precursor to the film too far uphill, by a mean 1.6 to 1.9 eV a molecule (47% to 57% of the mean size). Their spread doesn't show this error, and how it's shared among the steps is unknown.", "That check is of clean faces. Among spectators only two values were checked, water's binding among O on Ru and CO's barrier to burning among O on Rh (with 0.44 of a layer, against the measured 0.5), and the mean absolute error was 0.18 eV (20% of the mean size) in rev-vdW-DF2, 0.33 (37%) in r²SCAN+rVV10, 0.18 (21%) in optB88-vdW and 0.27 (30%) in RPBE. These are too few for a pass.", "A lower arrangement may exist. A fragment that is no step's reactant has seldom had such a start.", "Of 161 random states and tops on covered faces, a search twice as long from another seed found one lower by over 0.1 eV for 29 (18%), by 1.12 eV at most, and only a higher one for 25. It found one for 1 of the 2 that had none.", "In 14 random cases with no spin in the narrower cells, VASP's r²SCAN+rVV10 gave the saddles' heights over their two ends within 0.008 eV of this program's on average (1.0% of their mean size), and 0.04 eV at worst."], "outcome": "Its barrier is unknown, which doesn't show that the step is slow. At the top that was found, a spectator had reacted or been pushed off, or an atom of the slab had left its site. That may mean that the layer leaves it no room or reacts with it, or only that the search failed.", "notes": ["AlH3(N(CH3)3)* is bound differently on the clean face (Al to 4 Al and 1 Ru; H to 1 Al (×3)), so the two faces' values are of unlike states."], "doubts": ["Some of these results are doubtful; see the notes after them."], "notes_on_the_results": {"doubts": ["AlH3(N(CH3)3)*, with the layer, moves an atom of the slab by about 1.44 Å, so it doesn't simply lie on the face as that was cut.", "In rev-vdW-DF2 1 of 2 starts of AlH3(N(CH3)3)* didn't stay as they were. The lowest of those moved an atom of the surface by 2.5 Å, 3.90 eV below the given state, which may be short-lived.", "On PET-MAD 18 of 56 starts of AlH3(N(CH3)3)* broke up, so it may split where it reaches the slab, as most of those starts put it in a ready hole in the layer. Its state is only the lowest that stayed whole.", "H*, with the layer, moves an atom of the slab by about 1.76 Å, so it doesn't simply lie on the face as that was cut."]}, "run_times": ["a search for a fragment's layers with the learned potential PET-MAD (109 atoms): 3,048 s on 16 vCPUs (AMD EPYC).", "anneals by molecular dynamics, and relaxations with a learned potential, and not DFT (102 atoms): 70 s on one shared H100.", "relaxations with a learned potential, and not DFT (102 atoms): 1 s on one shared H100.", "rev-vdW-DF2 relaxation of a slab in our DFT code (102 atoms): 47 s on 16 vCPUs (AMD EPYC).", "rev-vdW-DF2 single point on a slab in our DFT code, with a search for lower electronic states, 4 runs (102 to 119 atoms): 36 to 1,023 s each on 16 vCPUs (AMD EPYC, Intel Xeon).", "a search for a fragment's poses with the learned potential PET-MAD (101 atoms): 1,274 s on 16 vCPUs (AMD EPYC).", "a search for a step's saddles with the learned potential PET-MAD, 2 runs (101 to 119 atoms): 1,326 to 2,004 s each on 16 vCPUs (AMD EPYC, Intel Xeon).", "a search for a fragment's poses among spectators with the learned potential PET-MAD (119 atoms): 1,442 s on 16 vCPUs (AMD EPYC).", "rev-vdW-DF2 search for a saddle and its ends in our DFT code, with the learned potential PET-MAD choosing the steps (119 atoms): 1,134 s on 16 vCPUs (Intel Xeon).", "r²SCAN+rVV10 single point on a slab in our DFT code, with a search for lower electronic states, 2 runs (102 to 119 atoms): 238 to 321 s each on 16 vCPUs (Intel Xeon).", "optB88-vdW single point on a slab in our DFT code, with a search for lower electronic states, 2 runs (102 to 119 atoms): 43 to 96 s each on 16 vCPUs (AMD EPYC, Intel Xeon).", "RPBE single point on a slab in our DFT code, with a search for lower electronic states, 2 runs (102 to 119 atoms): 57 to 101 s each on 16 vCPUs (AMD EPYC, Intel Xeon).", "rev-vdW-DF2 relaxation of a held top in our DFT code, with the learned potential PET-MAD choosing the steps (119 atoms): 1,071 s on 16 vCPUs (Intel Xeon).", "rev-vdW-DF2 force constants of an adsorbate by finite differences in our DFT code, 3 runs (119 atoms): 596 to 1,027 s each on 16 vCPUs (AMD EPYC, Intel Xeon)."]}